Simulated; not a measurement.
{"formula": "WMo2Te4Se2", "space_group": "P3m1", "property": "a calculation that gave no result", "of": {"calculation": "an absorption spectrum with spin–orbit coupling", "settings": {"gap": "HSE06", "wavelength": 589, "thickness": 500}}, "method": {"name": "an absorption spectrum with spin–orbit coupling, for the crystal as relaxed in r²SCAN+rVV10", "program": "dft"}, "notes": ["The remaining notes are on the crystal's structure and ground state.", "The ground state's two gaps alone don't show whether spin–orbit coupling has inverted the bands.", "With spin–orbit coupling a gap in r²SCAN+rVV10 is usually too narrow, unless the bands are inverted, so it needn't be nearer the real one than the gap without."], "caution": "The crystal's structure or ground state is in some doubt; see the notes after the results.", "structure": {"cell": {"a": 3.457, "c": 21.421}, "sites": [["W", "1a", 0, 0, 0], ["Mo", "1a", 0, 0, 0.348], ["Mo", "1b", "1/3", "2/3", 0.6647], ["Te", "1a", 0, 0, 0.5794], ["Te", "1a", 0, 0, 0.7499], ["Te", "1b", "1/3", "2/3", 0.0855], ["Te", "1b", "1/3", "2/3", 0.9144], ["Se", "1b", "1/3", "2/3", 0.2728], ["Se", "1b", "1/3", "2/3", 0.4232]], "relaxed_in": "r²SCAN+rVV10", "starting_structure": "a calculated one from the Alexandria database"}, "ground_state": {"method": "r²SCAN+rVV10", "program": "dft", "energy_above_hull_meV_per_atom": 65, "magnetic_order": "none"}, "notes_on_the_results": {"notes": ["The script that sets up and analyses its runs stopped with an error, which tells nothing about the crystal or the program.", "The remaining notes are on the crystal's structure and ground state.", "Another structure of this formula, one from the Materials Project in space group P3m1 too but with its atoms arranged differently, lies 24 meV per atom below the crystal.", "In r²SCAN+rVV10, a gap as narrow as this crystal's is often half the real one, or less."]}, "run_times": {"this_calculation": ["r²SCAN single point, 2 runs (9 atoms): 12 s (98 k-points) and 18 s (225 k-points) on 4 vCPUs (Intel Xeon).", "r²SCAN single point with band energies, 2 runs (9 atoms, 144 k-points): 19 s (bands at 10 k-points) and 42 s (bands at 78 k-points) on 4 vCPUs (Intel Xeon).", "r²SCAN+SOC single point with band energies (9 atoms, 144 k-points, with a search for the band edges over many further k-points): 49 s on 16 vCPUs (AMD EPYC).", "r²SCAN+SOC ground state and band symmetries (9 atoms, 128 k-points): 54 s on 16 vCPUs (AMD EPYC).", "r²SCAN+SOC single point with independent-particle optics (9 atoms, 225 k-points, 6,075-point k-mesh for the optics, 250 bands): 12 min on 16 vCPUs (AMD EPYC).", "r²SCAN single point with independent-particle optics (9 atoms, 225 k-points, 6,075-point k-mesh for the optics, 125 bands): 1.8 min on 16 vCPUs (AMD EPYC).", "Together these used 4.1 vCPU-hours."]}}